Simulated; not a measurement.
{"formula": "Lu3RuO7", "space_group": "Amm2", "property": "lattice thermal conductivity", "of": {"temperature_K": 300}, "method": {"name": "the phonons' Boltzmann equation with three-phonon, four-phonon and isotope scattering but none by spins, and wave-like tunnelling between branches, on forces from r²SCAN", "program": "The DFT code, phono3py 4.13 and FourPhonon 1.3, with our own scripts for the force constants", "known_error": "In our test of r²SCAN near 300 K on 44 crystals that are bonded in three dimensions, it lay typically 13% above single crystals' measured values and 50% above polycrystals', and one in ten was off by a factor of 2. None of those was a metal or a magnet, or held hydrogen."}, "notes": ["The crystal is taken as perfectly ordered, and any mixing of its elements on one kind of site, as in a solid solution, would usually lower the conductivity, and greatly if their masses differ widely.", "The conductivity is a mean over directions, for the perfect lattice as it is at 0 K, whether or not that survives to this temperature.", "The force constants were fitted to the forces in 36 randomly displaced supercells, with Born charges found by perturbation theory with PBEsol+U, on the crystal as relaxed in that, with a U of 3.5 eV on Ru.", "The strongest bonds set the cubic forces' share, which says little of a loosely held atom.", "The carriers' medians are weighted by the heat that each mode carries, and that of the free path needn't be the product of the other two. These medians follow whichever modes still carry the heat, so more scattering can raise them.", "Branches are counted from the lowest at each wavevector.", "The phonons' mesh has 250 wavevectors, and a listed mode's share of the heat is that of all its equivalent wavevectors together. The modes nearest Γ also stand for the longer waves that the mesh misses, so their shares, and those of the lowest frequencies, depend on the mesh.", "Tunnelling between branches is in the conductivity, and is left out of the shares of the heat and of the medians.", "The grains' walls are taken to scatter every phonon.", "An element's sites are numbered in the order in which the structure lists them.", "The heat capacity and the diffusivity too are the vibrations' alone.", "Wavevectors q are in the reciprocal axes of the conventional cell. After ≡ comes the shortest equivalent one.", "The remaining notes are on the crystal's structure and ground state.", "r²SCAN can choose the wrong magnetic order, or give one to a crystal that really has none."], "caution": "Some of these results are doubtful; see the notes after them.", "structure": {"cell": {"a": 7.199, "b": 10.224, "c": 7.316}, "sites": [["Lu", "4c", 0.2469, 0, 0], ["Lu", "4d", 0, 0.2225, 0.3291], ["Lu", "4e", 0.5, 0.2314, 0.752], ["Ru", "4c", 0.2514, 0, 0.5438], ["O", "2a", 0, 0, 0.4568], ["O", "2b", 0.5, 0, 0.6416], ["O", "4d", 0, 0.1356, 0.0605], ["O", "4e", 0.5, 0.1334, 0.0199], ["O", "8f", 0.2132, 0.1288, 0.7417], ["O", "8f", 0.2904, 0.1333, 0.3675]], "relaxed_in": "r²SCAN", "starting_structure": "a guess, made by putting other elements into another crystal's structure, and relaxing or resizing it with learned potentials"}, "values": {"conductivity_W_per_m_K": 3.1, "conductivity_by_axis_W_per_m_K": null, "isotopically_pure_conductivity_W_per_m_K": 3.1, "conductivity_in_100_nm_grains_W_per_m_K": 2.3, "frequency_below_which_heat_is_carried_in_100_nm_grains_cm-1": {"50%": 63, "90%": 259}, "percent_of_heat_by_the_lowest_three_branches_in_100_nm_grains": 58, "lattice_thermal_diffusivity_mm2_per_s": 1.2, "isochoric_heat_capacity_MJ_per_m3_K": 2.67, "heat_carriers": {"median_free_path_nm": 31, "median_speed_km_per_s": 2.7, "median_lifetime_ps": 11, "percent_of_heat_capacity_that_carries_half_the_heat": 0.43}, "frequency_below_which_heat_is_carried_cm-1": {"50%": 48, "90%": 202}, "percent_of_heat_by_frequency_cm-1": {"0 to 50": 52, "50 to 100": 25, "100 to 150": 8, "150 to 200": 5, "200 to 250": 3, "250 to 300": 1, "300 to 350": 1, "over 350": 5}, "percent_of_heat_by_branch": {"1": 26, "2": 27, "3": 17, "4": 3, "5": 1, "6": 1, "7 to 66": 24}, "modes_that_carry_the_most_heat": [{"branch": 1, "at": "q = (0, 0, 1/5)", "equivalent_wavevectors": 2, "frequency_cm-1": 26, "speed_km_per_s": 2.8, "lifetime_ps": 86, "percent_of_heat": 6.4}, {"branch": 1, "at": "q = (1/5, 0, 0)", "equivalent_wavevectors": 2, "frequency_cm-1": 27, "speed_km_per_s": 2.8, "lifetime_ps": 76, "percent_of_heat": 5.9}, {"branch": 3, "at": "q = (1/5, 0, 0)", "equivalent_wavevectors": 2, "frequency_cm-1": 52, "speed_km_per_s": 5.1, "lifetime_ps": 17, "percent_of_heat": 4.4}, {"branch": 2, "at": "q = (1/5, 1/5, 0)", "equivalent_wavevectors": 4, "frequency_cm-1": 35, "speed_km_per_s": 2.8, "lifetime_ps": 34, "percent_of_heat": 4.0}, {"branch": 2, "at": "q = (0, 1/5, 1/5)", "equivalent_wavevectors": 4, "frequency_cm-1": 34, "speed_km_per_s": 2.8, "lifetime_ps": 33, "percent_of_heat": 4.0}, {"branch": 2, "at": "q = (0, 1/5, 0)", "equivalent_wavevectors": 2, "frequency_cm-1": 22, "speed_km_per_s": 3.4, "lifetime_ps": 54, "percent_of_heat": 3.7}, {"branch": 1, "at": "q = (1/5, 1/5, 0)", "equivalent_wavevectors": 4, "frequency_cm-1": 32, "speed_km_per_s": 2.6, "lifetime_ps": 27, "percent_of_heat": 2.9}, {"branch": 3, "at": "q = (0, 1/5, 0)", "equivalent_wavevectors": 2, "frequency_cm-1": 37, "speed_km_per_s": 5.4, "lifetime_ps": 17, "percent_of_heat": 2.9}], "heat_capacity_weighted_anharmonic_linewidth_percent_of_frequency": 3.3, "cubic_forces_at_classical_thermal_displacements_percent_of_harmonic": 15, "four_phonon_percent_of_heat_carrying_phonons_scattering": 9, "tunnelling_percent_of_conductivity": 17}, "ground_state": {"method": "r²SCAN", "program": "dft", "energy_above_hull_meV_per_atom": 0, "magnetic_order": "antiferromagnetic"}, "notes_on_the_results": {"notes": ["The values by direction aren't settled, since the mesh of phonons is too coarse for them.", "The forces are those of the antiferromagnetic state that was calculated, at 0 K. Its spins then have less symmetry than the crystal, so the fit averages the force constants over their domains, and misses the harmonic forces by 0.2%. Heat that the spins carry is left out, and so is their scattering of phonons. That scattering would lower the lattice's part, above all where the spins are disordered. In our test at 300 K, MnF₂, MnO and MnTe, and NiO and Fe₂O₃ with a U, came out at 0.7 to 1.4 times their measured conductivities, but Cr₂O₃ at 3.4 times.", "The conductivity would be 9% higher without four-phonon scattering, and unchanged in the relaxation-time approximation.", "Our own correction for the longest sound waves, which phono3py's mesh samples poorly, gives 17% of the conductivity.", "Tunnelling isn't calculated again for the mean values without four-phonon scattering, with one isotope of each element and in grains, but is held at 0.53 W/(m K).", "By the fitted force constants, the lowest optical mode at Γ is 79 cm⁻¹, moving the atoms mostly along c, with 95% of its kinetic energy on Lu (93% on Lu1); and the lowest mode of the waves that double the cell, at the zone-boundary point q = (0, 0, 1) ≡ (0, 1, 0), is 28 cm⁻¹, with 51% of its kinetic energy on Lu (25% on Lu2 and 15% on Lu1) and 49% on O (34% on O6). Under 40 cm⁻¹ the fit can be off by tens of cm⁻¹, and can hide a weak instability.", "A separate calculation of its harmonic spectrum, by frozen waves, found no imaginary mode at its own wavevectors.", "The remaining notes are on the crystal's structure and ground state.", "The crystal's relaxation began in space group Cmcm with 22 atoms in the primitive cell, and didn't keep that symmetry.", "The pattern of the opposed spins is in doubt, since the order that was lowest in rougher runs seems to lack a change of structure by which the ground state gained.", "Without a U, the gap in r²SCAN of a compound with moments on an open d shell can be several times too narrow.", "The ground state leaves out spin–orbit coupling, which is strong on Ru, and can change or remove the moments, and with them the order and any gap."]}, "run_times": {"this_property": ["Drawing of randomly displaced supercells: 3 s on 4 vCPUs (Intel Xeon).", "r²SCAN single point, 40 runs (spin-polarised): from 66 s (132 atoms, 4 k-points) to 10 min (220 atoms, 9 k-points) on 16 vCPUs, summing to 2.4 h.", "PBEsol+U single point, 2 runs (44 atoms, spin-polarised): 25 s (24 k-points) and 64 s (81 k-points) on 16 vCPUs (AMD EPYC).", "PBEsol+U relaxation (44 atoms, 24 k-points, spin-polarised, 6 steps): 64 s on 16 vCPUs (AMD EPYC).", "PBEsol+U single point with band energies, 2 runs (44 atoms, 81 k-points, spin-polarised): 2.5 min (bands at 58 k-points) and 3.5 min (bands at 70 k-points) on 16 vCPUs (AMD EPYC).", "PBEsol+U DFPT permittivity and Born charges with their ground state (44 atoms, 45 k-points, 96-point k-mesh for the field's response in a reduced basis, spin-polarised): 26 min on 32 vCPUs (AMD EPYC).", "phono3py and FourPhonon, phonon Boltzmann transport with three-phonon scattering and randomly sampled four-phonon processes, after a fit of force constants to given forces (22 atoms, 250 three-phonon q-points): 7.8 min on 16 vCPUs (AMD EPYC).", "Together these used 57 vCPU-hours."]}}